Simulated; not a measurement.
{"subject": "Diffusion of one W adatom on Al(111) with W in a quarter of its top layer", "series": ["Adatoms on Al(111) with W in a quarter of its top layer, in which the adatom changes", "W adatoms on Al(111), with a solute in a quarter of its top layer, in which the solute changes"], "substrate": "The cell has Al₆₀W₄ and one adatom, in 11.28 × 11.28 Å at 60°, and is 22.4 Å high. It was cut from the fcc crystal (a = 3.990 Å in r²SCAN+rVV10), with close-packed rows along x, and its lowest 32 atoms are held. The added element's arrangement is a chosen model, p(2×2), and wasn't compared with others, such as mixed, clustered or misfitted ones. The clean slab was relaxed in each semilocal method, also from one random shake, which found nothing lower by over 0.02 eV. No other reconstruction was tried, whatever the real face does.", "method": {"r²SCAN+rVV10": "Plane-wave PAW in the DFT code, with a cutoff of 450 eV (the middle of a smooth one), 3 × 3 k-points centred on Γ, Gaussian smearing of 0.15 eV extrapolated to zero, and a dipole correction. Spin is collinear, with a free moment. Each site and saddle is converged to 0.03 eV/Å on DFT's own forces, and each saddle's DFT curvature along its path is negative or nearly zero, unless a doubt says otherwise. Forces had an SCF tolerance of 1e-6 eV an atom, which is looser than the default. Each energy had the default, and the program's search for lower electronic states.", "PBEsol": "Converged in the same way at its own lattice constant (+0.6%), with a cutoff of 420 eV. Its points began at r²SCAN+rVV10's, and it had no search of its own for other sites or paths.", "RPBE": "Converged in the same way at its own lattice constant (+1.9%), with a cutoff of 420 eV. Its points began at r²SCAN+rVV10's, and it had no search of its own for other sites or paths.", "search": "The learned potential PET-MAD-S v1.6.0 and then PET-OMAD-S v1.0.0, corrected to this case's 48 r²SCAN+rVV10 points, proposed the structures. From 9 unlike places it found 1 site and traced 4 paths between sites, and 2 exchanges with one surface atom, of which DFT followed the lowest if it came within about 0.6 eV of the hops. Every energy here is DFT's, but which sites a saddle joins, and the stability of each point in other directions, rest on that corrected potential.", "left_out": "The energies have no zero-point or thermal part, and no spin–orbit coupling. The cell is neutral, and the surface has no defects but those named."}, "known_errors": ["No measurement on a strained, capped, alloyed or partly covered metal was compared. Against 87 measured barriers on flat faces, mostly of metals, r²SCAN+rVV10's median error is 26% (0.08 eV), more often too high than too low, which misses our mark of 20%. Between cases that share an adatom or a substrate and differ by over 0.1 eV, it has the right order in 169 of 186 pairs, with a mean error of 47% of the mean difference. The measurements have errors too, and those of different laboratories sometimes differ severalfold. On the 67 that all three have, the median errors are 25% in r²SCAN+rVV10, 26% in PBEsol and 19% in RPBE.", "Against 26 measured adsorption energies of metal atoms, nearly all on metals, r²SCAN+rVV10's median error is 26% (0.53 eV; always guessing the measured median gives 15%), and it binds too strongly in 21. That misses our mark of 10%.", "A harder search from other starts, begun on another potential, was made for 24 random cases of this sort. It changed none of 31 barriers by over 0.03 eV, and 2 more had a value in only one of the searches. Rearranged structures are only met by chance, and it met one over 0.1 eV below the usual search's lowest in 1 of those cases. In one its lowest site was 1.6 eV (20%) higher.", "In 15 random cases on flat metals, two more layers with a finer k-mesh and more vacuum changed barriers by a mean of 0.01 eV (2% of their mean size) and at most 0.03 eV, and adsorption energies by a mean of 0.04 eV (1% or less of their mean size) and at most 0.14 eV. In 1 case the larger cell gave no barrier. In one more the two cells' lowest sites were unlike structures, 2.8 eV apart.", "In 11 random cases on flat metals, a wider cell changed barriers by a mean of 0.01 eV (3% of their mean size) and at most 0.07 eV, and adsorption energies by a mean of 0.04 eV (1% of their mean size) and at most 0.11 eV. In one more the two cells' lowest sites were unlike structures, 1.1 eV apart."], "meanings": "An adsorption energy is from the clean slab and the free atom, and is negative where the atom binds. A barrier for hopping is the highest saddle on the lowest route that was found from the adatom's lowest site to a copy of it, less that site's energy. A structure counts as rearranged, and not as a site, if an atom of the slab has left its place, or if the adatom lies over 2 Å below where it would touch the slab from above (by covalent radii). In an exchange the adatom takes a surface atom's place, and that atom becomes the adatom. Its barrier also counts from the lowest site.", "doubts": ["Some of these results are doubtful; see the notes after them."], "energies_eV": {"barrier for hopping, in the easiest direction": {"r²SCAN+rVV10": 2.115, "PBEsol": 2.226, "RPBE": 2.152}, "barrier for exchange with a surface atom": {"r²SCAN+rVV10": 0.454, "PBEsol": 0.466, "RPBE": 0.516}, "adsorption energy": {"r²SCAN+rVV10": -5.144, "PBEsol": -6.411, "RPBE": -5.217}}, "agreement_between_methods": ["The barrier for hopping spans 0.111 eV among these 3 methods, or 5% of their mean size.", "The adsorption energy spans 1.267 eV among these 3 methods, or 23% of their mean size.", "Of the easiest hop and exchange, exchange is lower in r²SCAN+rVV10, PBEsol and RPBE.", "They agree on the sign of each energy that more than one of them gives."], "rates_per_second": {"about": "At 25, 100, 250 and 400 °C, for crossing one copy of that saddle from the site that its barrier counts from, by transition-state theory with no tunnelling or recrossing. The prefactors haven't been checked against measurements, and an error of 0.1 eV in a barrier changes a rate 49-fold at 25 °C and 5.6-fold at 400 °C.", "hopping, in the easiest direction": {"prefactor": "6.2e12, 7.8e12, 1.1e13, 1.4e13 (assumed to be kT/h, so these rates may be tenfold off or more)", "r²SCAN+rVV10": "1.1e-23, 2.1e-16, 4.6e-8, 2.1e-3", "PBEsol": "1.5e-25, 6.7e-18, 3.9e-9, 3.0e-4", "RPBE": "2.6e-24, 6.7e-17, 2.0e-8, 1.1e-3", "fastest_over_slowest": "75, 32, 12, 6.8"}, "exchange with a surface atom": {"prefactor": "6.2e12, 7.8e12, 1.1e13, 1.4e13 (assumed to be kT/h, so these rates may be tenfold off or more)", "r²SCAN+rVV10": "1.3e5, 5.7e6, 4.6e8, 5.6e9", "PBEsol": "8.2e4, 4.0e6, 3.5e8, 4.6e9", "RPBE": "1.2e4, 8.3e5, 1.2e8, 1.9e9", "fastest_over_slowest": "11, 6.9, 4, 2.9"}}, "routes_in_r²SCAN+rVV10": {"barrier for hopping, in the easiest direction": "Routes of this height span the whole plane. On the corrected potential one of them has 2 moves, of 1.4 and 4.2 Å, and advances by (2.8, 4.9) Å.", "barrier for exchange with a surface atom": "On the corrected potential the W atom that is pushed out ends 1.4 Å from where the adatom was."}, "sites_and_saddles_in_r²SCAN+rVV10": {"lowest site": {"nearest_neighbours_A": "1 W at 2.37", "height_over_the_clean_slab's_outermost_atom_A": 1.06, "most_displaced_atom_of_the_slab": "W, by 0.98 Å, with its neighbours 1 W at 2.37 Å", "adatom's_Hirshfeld_moment_muB": 0.93, "cell's_moment_muB": 1.36, "change_in_the_work_function_eV": -0.07, "atoms_around_the_adatom_A": "W 0.00 0.00 0.00; W 0.00 -1.78 -1.57; Al -1.56 1.87 -0.74; Al 1.56 1.87 -0.74; Al 0.00 0.64 -2.75; Al -2.61 -0.83 -1.01; Al 2.61 -0.83 -1.01; Al -1.54 -3.62 -0.75; Al 1.54 -3.62 -0.75"}, "saddle of the hop": {"energy_over_the_lowest_site_eV": 2.115, "nearest_neighbours_A": "1 Al at 2.37, 1 W at 2.69, 1 Al at 2.84, 1 W at 2.86", "height_over_the_clean_slab's_outermost_atom_A": 1.13, "most_displaced_atom_of_the_slab": "Al, by 1.22 Å, with its neighbours 1 Al at 2.36, 1 W at 2.37, 1 Al at 2.44, 1 Al at 2.46, 1 W at 2.69, 1 W at 2.70 Å", "adatom's_Hirshfeld_moment_muB": 1.24, "cell's_moment_muB": 1.11, "change_in_the_work_function_eV": 0.08, "adatom's_rough_share_of_the_motion_along_the_path": 0.46, "atoms_around_the_adatom_A": "W 0.00 0.00 0.00; Al 0.58 -0.23 -2.29; W -1.12 -2.08 -1.30; Al -2.70 0.10 -0.88; W 1.34 2.16 -1.32; Al -1.35 2.38 -0.91; Al 1.55 -2.37 -0.72; Al 2.89 -0.05 -0.73; Al -1.40 -0.82 -3.62; Al 0.07 1.75 -3.62"}, "saddle of the exchange": {"energy_over_the_lowest_site_eV": 0.454, "nearest_neighbours_A": "1 W at 2.40", "height_over_the_clean_slab's_outermost_atom_A": 0.78, "most_displaced_atom_of_the_slab": "W, by 1.47 Å, with its neighbours 1 W at 2.40, 1 Al at 2.49 Å", "adatom's_Hirshfeld_moment_muB": 0.86, "cell's_moment_muB": 1.14, "change_in_the_work_function_eV": 0.02, "adatom's_rough_share_of_the_motion_along_the_path": 0.22, "atoms_around_the_adatom_A": "W 0.00 0.00 0.00; W 1.39 1.44 -1.33; Al -1.17 -2.25 -0.50; Al -0.85 -0.20 -2.50; Al -2.61 0.38 -0.36; Al 1.73 -2.10 -0.58; Al -0.95 2.76 -0.74; Al 3.49 0.28 -0.49; Al 1.83 -0.43 -3.13; Al 1.91 3.43 0.21; Al 0.16 2.20 -3.36; Al 0.34 -2.75 -3.13"}}, "clean_surface": {"work_function_eV": {"r²SCAN+rVV10": 4.23, "PBEsol": 4.22, "RPBE": 4.03}, "top_layer's_d_band_centre_from_the_Fermi_level_eV": {"r²SCAN+rVV10": {"W": -0.16}}}, "free_atom": {"moment_muB": {"r²SCAN+rVV10": 6.0, "PBEsol": 6.0, "RPBE": 6.0}, "note": "Each is that method's lowest state, while the real atom has 4 unpaired electrons (by ASE's table)."}, "notes_on_the_results": {"doubts": ["At the lowest site one of the slab's atoms has moved by 1.0 Å, so the adatom is partly embedded or the surface has buckled under it."]}, "run_times": ["r²SCAN+rVV10 relaxation of a bulk metal in the DFT code (1 atoms): 7 s on 8 vCPUs (AMD EPYC).", "r²SCAN+rVV10 relaxation of a clean slab (64 atoms): 204 s on 16 vCPUs (AMD EPYC).", "search for sites and paths on the learned potential PET-MAD-S v1.6.0 (65 atoms): 428 s on 8 vCPUs (Intel Xeon).", "r²SCAN+rVV10 single points that steer the search in the DFT code, 8 runs (65 atoms): 9 to 23 s each on one H100.", "search for sites and paths on the learned potential PET-OMAD-S v1.0.0, corrected to the DFT points so far, 4 runs (65 atoms): 153 to 339 s each on 8 vCPUs (AMD EPYC, Intel Xeon).", "r²SCAN+rVV10 points that settle a minimum, and its search for lower states, in the DFT code, 2 runs (65 atoms): 25 to 48 s each on one H100.", "r²SCAN+rVV10 points that settle a saddle, and its search for lower states, in the DFT code, 4 runs (65 atoms): 30 to 74 s each on one H100.", "r²SCAN+rVV10 single point of a clean slab, with the search for lower states, in the DFT code (64 atoms): 26 s on one H100.", "r²SCAN+rVV10 states of a free atom in the DFT code (1 atoms): 31 s on 8 vCPUs (AMD EPYC).", "PBEsol relaxation of a bulk metal in the DFT code (1 atoms): 5 s on 8 vCPUs (AMD EPYC).", "PBEsol relaxation of a clean slab, 2 runs (64 atoms): 8 to 16 s each on one H100.", "PBEsol single point of a clean slab, with the search for lower states, in the DFT code (64 atoms): 17 s on one H100.", "PBEsol states of a free atom in the DFT code (1 atoms): 13 s on 8 vCPUs (AMD EPYC).", "PBEsol points that settle a saddle, and its search for lower states, in the DFT code, 2 runs (65 atoms): 28 to 33 s each on one H100.", "PBEsol points that settle a minimum, and its search for lower states, in the DFT code (65 atoms): 24 s on one H100.", "RPBE relaxation of a bulk metal in the DFT code (1 atoms): 6 s on 8 vCPUs (AMD EPYC).", "RPBE relaxation of a clean slab, 2 runs (64 atoms): 8 to 15 s each on one H100.", "RPBE single point of a clean slab, with the search for lower states, in the DFT code (64 atoms): 15 s on one H100.", "RPBE states of a free atom in the DFT code (1 atoms): 13 s on 8 vCPUs (AMD EPYC).", "RPBE points that settle a saddle, and its search for lower states, in the DFT code, 2 runs (65 atoms): 37 to 46 s each on one H100.", "RPBE points that settle a minimum, and its search for lower states, in the DFT code (65 atoms): 24 s on one H100."]}